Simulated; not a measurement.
{"formula": "AmTiO3Cl", "space_group": "C2/m", "property": "band gap", "method": {"name": "HSE06, without phonons or spin–orbit coupling", "program": "our DFT code", "known_error": "We have no test on such magnets, and in our tests on four magnetic dioxides of actinides HSE06 missed the measured gap by 0.3 eV on average."}, "notes": ["The least direct gap is taken within one spin.", "With americium this gap may depend on the code: in our one test, of its diiodide, VASP's was 0.4 eV narrower than our DFT code's.", "HSE06's band edges were sought on its k-mesh, at points where the ground state's bands lie at or near their edges, and where its own levels pointed to a narrower gap. So a place that symmetry doesn't fix is usually taken from those bands, and is only rough.", "HSE06 with spin–orbit coupling isn't set up here for magnets.", "Spin–orbit coupling, which is left out, splits a partly filled f shell, and may change this gap markedly.", "Coordinates of k are in the reciprocal axes of the conventional cell.", "The remaining notes are on the crystal's structure and ground state.", "Nearly all the compounds of Am from which the hull is built are copies of like elements' compounds, so a missing competing phase is likelier than usual.", "A partly filled 5f shell has several states in r²SCAN, and a calculation can end in one that is up to 0.1 eV per atom above the lowest, with another gap and another ranking of the magnetic orders. In our tests against measurement, r²SCAN bound trivalent americium too weakly, by about 0.8 eV for each Am atom, and tetravalent by 0.4. So it can make americium divalent where it really isn't.", "The ground state's moments on americium are the spins alone, without the orbital moments that spin–orbit coupling brings. In trivalent americium, the usual kind, the orbital moment cancels the spin, so americium may really have no moment.", "r²SCAN puts the filled 5f levels of americium too high and the empty ones too low, so the real gap may be much wider than r²SCAN's, as it was by 1.5 to 2 eV in our tests of three dioxides.", "The ground state's two gaps alone don't show whether spin–orbit coupling has inverted the bands.", "r²SCAN can choose the wrong magnetic order, or give one to a crystal that really has none."], "caution": "The crystal's structure or ground state is in some doubt; see the notes after the results.", "structure": {"cell": {"a": 9.785, "b": 3.928, "c": 10.215, "beta": 106.64}, "sites": [["Am", "4i", 0.22, 0, 0.2044], ["Ti", "4i", 0.3795, 0, 0.5641], ["O", "4i", 0.1682, 0, 0.4397], ["O", "4i", 0.3536, 0, 0.7386], ["O", "4i", 0.4234, 0, 0.3805], ["Cl", "4i", 0.1121, 0, 0.9]], "relaxed_in": "r²SCAN", "starting_structure": "a guess, made by putting other elements into another crystal's structure, with its cell estimated from like compounds, by learned potentials and a fit to DFT's volumes"}, "values": {"band_gap_eV": 2.88, "gap_type": "indirect", "valence_top_at": "near k = (0.04, 0.17, 0.48)", "conduction_bottom_at": "Γ", "least_direct_gap_eV": 2.94, "least_direct_gap_at": "Γ", "band_gap_with_spin_orbit_eV": null}, "ground_state": {"method": "r²SCAN", "program": "our DFT code", "energy_above_hull_meV_per_atom": 0, "band_gap_eV": 0.35, "band_gap_with_spin_orbit_eV": 0.18, "magnetic_order": "ferromagnetic", "kind_of_order_is_decided_in_this_method": false}, "notes_on_the_results": {"notes": ["Both edges belong to the majority spin.", "The remaining notes are on the crystal's structure and ground state.", "The magnetic order is undecided, since the lowest states are too close to rank with confidence.", "The gap depends on the order: in r²SCAN and on the same k-points, another state, with opposed spins and no net moment, has a gap that is 0.10 eV wider."]}, "run_times": {"this_property": ["Our DFT code, HSE06 single point with band energies, 2 runs (12 atoms, 54 k-points, bands at 5 k-points, spin-polarised): 3.7 to 5.5 min each on 16 vCPUs (Intel Xeon).", "Our DFT code, PBEsol+U single point, 2 runs (12 atoms, 15 k-points, spin-polarised): 8 to 15 s each on 4 vCPUs (Intel Xeon).", "Our DFT code, PBEsol+U search for the lowest filling of the orbitals (12 atoms, 15 k-points, spin-polarised, light settings): 32 s on 4 vCPUs (Intel Xeon).", "Together these used 2.5 vCPU-hours."]}}